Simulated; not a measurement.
{"material": "amorphous Al₅₇Si₂₅Mg₁₈ oxide", "family": "silicate glasses and oxynitrides", "design": {"base": "Al", "second": "Si", "second_percent": 25, "third": "Mg", "third_percent": 18, "fourth": null, "fourth_percent": 0, "nitrogen": 0}, "nominal_atomic_percent": {"Al": 22.49, "Mg": 7.1, "O": 60.55, "Si": 9.86}, "method": "One cell of this glass, which learned potentials quenched from the melt and DFT then relaxed. One cell's values scatter about the glass's. Springs kept the hot anions from pairing. So fast a quench leaves more disorder than a real glass has, and the composition may really crystallise or unmix. VASP then calculated the cells in r²SCAN+rVV10 at one k-point, without spin. A learned potential proposes how the ions follow a strain or a field, and directions in which it slides are pinned. That can leave one cell's modulus a fifth too high. The moduli are Voigt's averages, an upper bound. Neighbours are counted within 1.32 times the cation's usual distance to its three nearest anions, and their means are over the cations. The mean bond length averages each kind of bond's median. The formation energy is from the elements' crystals and molecules, with no correction. The electrons' responses are plain r²SCAN's. The spectrum is of independent electrons on a finer mesh, with the empty bands raised by HSE06's shift. Tauc's line is fitted where α is 30,000 to 200,000 per cm, and no gap is given where it ends well below the cells' lowest transitions. The index is at 633 nm, from ε∞ in a finite field, with that spectrum's dispersion.", "check_against_measurements": {"summary": "Against measurements on dense films and bulk glasses of oxides and oxynitrides, this method's mean error, and its root-mean-square error in a change, were: density 1% low and 5% (45 cases); Young's modulus 18% low and 21% (29 cases); index 1% high and 3% (34 cases); dielectric constant κ 3% low and 37% (76 cases); Tauc gap 13% low and 23% (31 cases, and 1 with no value). Over amorphous materials of all sorts, they were 1% high and 2% for 50 bond lengths, and 1% high and 13% for 53 coordination numbers. No formation energy or thermal conductivity was compared.", "properties": {"density": {"bar": "met", "least_change_taken_as_resolved": "12%"}, "Young's modulus": {"bar": "missed, with an error in a change of 21% (23% among films), against a bar of 11% and 64% for predicting no change", "least_change_taken_as_resolved": "26%"}, "refractive index": {"bar": "missed, with an error in a change of 4.1% among films, against a bar of 3.5% and 19% for predicting no change", "least_change_taken_as_resolved": "7%"}, "dielectric constant κ": {"bar": "missed, with an error in a change of 37% (45% among films), against a bar of 15% and 90% for predicting no change", "least_change_taken_as_resolved": "45%"}, "Tauc gap": {"bar": "missed, with an error in a change of 23%, against a bar of 9% and 39% for predicting no change", "least_change_taken_as_resolved": "26%"}, "mean bond length": {"bar": "missed, with an error in a change of 2.7% among films, against a bar of 2% and 22% for predicting no change", "least_change_taken_as_resolved": "4%"}, "mean coordination number": {"bar": "missed, with an error in a change of 13% (15% among films), against a bar of 10% and 69% for predicting no change", "least_change_taken_as_resolved": "17%"}}}, "atoms_in_the_cell": {"Al": 22, "Mg": 7, "O": 60, "Si": 10}, "density_g_per_cm3": 2.78, "youngs_modulus_gpa": 115.96, "mean_coordination": 4.436, "mean_bond_length_angstrom": 1.809, "formation_energy_ev_per_atom": -3.109, "static_dielectric_constant": 6.943, "refractive_index": 1.596, "tauc_gap_ev": 5.802, "bulk_modulus_gpa": 94.305, "shear_modulus_gpa": 44.77, "electronic_dielectric_constant": 2.512, "hse06_gap_between_levels_at_gamma_ev": 5.199, "failures": [], "structure_from_the_learned_potential": {"cubic_cell_side_angstrom": 10.63, "positions_angstrom": {"Al": [[4.019, 8.044, 5.438], [4.399, 0.602, 6.483], [5.896, 1.013, 9.142], [5.349, 9.001, 7.917], [8.035, 9.058, 8.062], [1.133, 8.276, 0.709], [6.108, 2.038, 4.158], [8.64, 1.125, 2.591], [6.683, 6.909, 6.038], [8.753, 9.182, 0.541], [5.585, 8.157, 2.821], [0.531, 3.389, 3.71], [0.639, 6.399, 2.516], [2.073, 3.089, 1.184], [6.201, 10.575, 1.539], [8.973, 2.749, 5.296], [6.728, 9.844, 4.792], [1.422, 1.781, 9.088], [4.451, 4.92, 10.411], [4.383, 5.237, 7.055], [0.621, 7.851, 5.376], [3.023, 1.432, 3.692]], "Mg": [[7.243, 4.036, 6.898], [0.105, 4.395, 6.892], [5.158, 2.685, 1.455], [8.994, 1.589, 7.961], [7.604, 6.717, 9.198], [10.059, 5.262, 10.572], [3.329, 0.097, 9.966]], "O": [[3.936, 7.944, 3.448], [2.733, 8.897, 0.397], [1.806, 2.349, 2.827], [9.782, 4.468, 4.887], [2.335, 1.754, 10.578], [6.592, 10.276, 8.262], [4.543, 2.21, 3.329], [7.919, 10.525, 1.234], [8.41, 10.512, 4.009], [8.236, 6.057, 0.3], [6.553, 7.758, 7.638], [10.556, 5.468, 8.701], [6.004, 5.357, 6.337], [6.04, 9.838, 3.164], [4.312, 9.47, 6.548], [3.726, 3.833, 6.213], [10.313, 1.92, 9.376], [7.925, 9.511, 6.169], [10.547, 9.44, 0.051], [1.528, 0.011, 8.801], [3.823, 6.792, 6.539], [4.347, 6.638, 0.209], [8.911, 8.05, 1.85], [6.59, 6.839, 2.385], [2.842, 10.398, 3.208], [9.503, 10.171, 8.343], [6.018, 3.949, 0.184], [5.785, 0.688, 5.346], [7.365, 4.849, 8.701], [5.269, 8.912, 1.144], [10.518, 6.888, 4.081], [3.033, 1.411, 5.586], [7.211, 2.974, 5.136], [6.886, 1.714, 2.56], [10.476, 9.366, 5.505], [9.081, 3.348, 7.02], [7.853, 8.6, 9.825], [1.746, 2.764, 7.711], [3.59, 3.918, 0.96], [7.13, 2.271, 8.952], [8.666, 3.491, 0.021], [5.899, 8.127, 4.956], [4.4, 8.977, 9.33], [2.229, 8.457, 4.975], [8.19, 6.578, 5.255], [0.551, 6.597, 6.576], [1.226, 3.321, 5.366], [0.545, 6.646, 0.772], [5.319, 0.893, 0.241], [9.377, 1.112, 6.082], [4.393, 1.065, 8.195], [9.653, 2.302, 3.687], [0.501, 3.631, 0.49], [9.847, 1.433, 1.331], [8.873, 5.605, 2.746], [9.019, 7.47, 7.884], [1.421, 8.158, 2.507], [4.323, 4.841, 8.725], [1.085, 4.792, 2.818], [0.758, 8.153, 8.701]], "Si": [[9.2, 10.287, 5.444], [2.481, 2.871, 6.268], [0.249, 9.677, 9.033], [9.224, 5.86, 4.317], [4.212, 8.207, 0.111], [9.964, 2.52, 0.22], [10.519, 6.921, 8.025], [7.269, 3.717, 9.81], [2.575, 8.859, 3.408], [8.061, 6.672, 1.772]]}}, "structure_relaxed_by_dft": {"cubic_cell_side_angstrom": 10.619, "positions_angstrom": {"Al": [[4.004, 8.02, 5.435], [4.376, 0.59, 6.479], [5.882, 1.014, 9.136], [5.35, 8.995, 7.912], [8.03, 9.054, 8.05], [1.121, 8.285, 0.71], [6.092, 2.043, 4.162], [8.624, 1.13, 2.584], [6.696, 6.903, 6.024], [8.736, 9.175, 0.547], [5.577, 8.151, 2.827], [0.528, 3.386, 3.704], [0.696, 6.392, 2.511], [2.066, 3.084, 1.194], [6.185, 10.577, 1.548], [8.969, 2.751, 5.291], [6.704, 9.833, 4.794], [1.419, 1.785, 9.085], [4.43, 4.917, 10.404], [4.382, 5.22, 7.04], [0.619, 7.841, 5.361], [3.014, 1.438, 3.697]], "Mg": [[7.243, 4.035, 6.887], [0.123, 4.384, 6.911], [5.159, 2.702, 1.468], [8.977, 1.592, 7.951], [7.598, 6.716, 9.187], [10.059, 5.256, 10.568], [3.32, 0.098, 9.942]], "O": [[3.929, 7.937, 3.448], [2.717, 8.903, 0.391], [1.789, 2.33, 2.823], [9.785, 4.452, 4.876], [2.327, 1.748, 10.577], [6.586, 10.269, 8.257], [4.527, 2.225, 3.339], [7.901, 10.518, 1.237], [8.388, 10.516, 4.001], [8.236, 6.051, 0.294], [6.55, 7.753, 7.622], [10.562, 5.459, 8.7], [6.005, 5.359, 6.329], [6.022, 9.836, 3.167], [4.311, 9.446, 6.538], [3.768, 3.776, 6.227], [10.297, 1.914, 9.364], [7.911, 9.506, 6.162], [10.524, 9.437, 0.045], [1.524, 0.018, 8.79], [3.772, 6.74, 6.496], [4.303, 6.627, 0.234], [8.896, 8.043, 1.858], [6.571, 6.829, 2.377], [2.858, 10.398, 3.201], [9.494, 10.164, 8.31], [6.001, 3.957, 0.175], [5.763, 0.691, 5.347], [7.366, 4.85, 8.686], [5.251, 8.91, 1.15], [10.533, 6.862, 4.06], [3.009, 1.387, 5.583], [7.203, 2.964, 5.142], [6.867, 1.722, 2.56], [10.459, 9.353, 5.472], [9.079, 3.349, 7.014], [7.855, 8.592, 9.811], [1.735, 2.767, 7.704], [3.58, 3.912, 0.965], [7.115, 2.271, 8.944], [8.649, 3.485, 0.03], [5.891, 8.11, 4.946], [4.401, 8.959, 9.321], [2.226, 8.459, 4.973], [8.207, 6.579, 5.25], [0.548, 6.584, 6.558], [1.25, 3.331, 5.352], [0.552, 6.647, 0.775], [5.311, 0.897, 0.243], [9.375, 1.118, 6.071], [4.371, 1.044, 8.194], [9.643, 2.301, 3.679], [0.502, 3.622, 0.484], [9.84, 1.419, 1.331], [8.842, 5.579, 2.746], [9.013, 7.461, 7.872], [1.423, 8.162, 2.503], [4.291, 4.852, 8.716], [1.106, 4.772, 2.797], [0.76, 8.148, 8.685]], "Si": [[9.184, 10.282, 5.43], [2.487, 2.857, 6.265], [0.245, 9.671, 9.016], [9.23, 5.846, 4.305], [4.196, 8.199, 0.117], [9.949, 2.512, 0.222], [10.515, 6.909, 8.012], [7.259, 3.719, 9.799], [2.576, 8.861, 3.408], [8.048, 6.658, 1.773]]}}, "run_times": ["melt and quench on the learned potential PET-MAD-S 1.6, 6 runs (96 to 99 atoms): 3,153 to 9,268 s each on 4 vCPUs (AMD EPYC, Intel Xeon).", "r²SCAN+rVV10 relaxation in VASP, 6 runs (96 to 99 atoms): 163 to 496 s each on 16 vCPUs (AMD EPYC, Intel Xeon).", "r²SCAN response to a field in VASP, 4 runs (96 to 99 atoms): 408 to 1,004 s each on 16 vCPUs (AMD EPYC, Intel Xeon).", "r²SCAN+rVV10 force constants in VASP, 4 runs (96 to 99 atoms): 326 to 506 s each on 16 vCPUs (AMD EPYC, Intel Xeon).", "r²SCAN+rVV10 elastic constants in VASP, 6 runs (96 to 99 atoms): 472 to 888 s each on 16 vCPUs (AMD EPYC, Intel Xeon).", "HSE06 levels in VASP, 4 runs (96 to 99 atoms): 90 to 156 s each on 16 vCPUs (AMD EPYC, Intel Xeon).", "r²SCAN optical spectrum in VASP, 4 runs (96 to 99 atoms): 254 to 369 s each on 16 vCPUs (AMD EPYC, Intel Xeon)."]}